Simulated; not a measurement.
{"property": "XPS core-level shifts at a defect", "host": "zinc-blende GaAs", "formula": "GaAs", "space_group": "F-43m", "defect": "Ga on a site of As next to Se on a site of As", "symbol": "Ga_As–Se_As(-1)", "charge": -1, "series": ["Core-level shifts of Se in zinc-blende GaAs", "Core-level shifts of the host's atoms around a guest on a site of As next to Ga on a site of As in zinc-blende GaAs"], "method": "Every value is calculated by DFT, and not measured, in the plane-wave PAW program VASP 6.6.1. The cell has 216 sites, on a lattice from r²SCAN in our DFT code, with one mean-value k-point, a cutoff of 410 eV, a finer grid for the density than usual and the PAW files As_GW, Ga_GW and Se_GW. The Ga that gets a hole has Ga_d_GW instead, whose d shell is in the valence, both with the hole and without, but not in the relaxation or the table of atoms. The start is the lowest state of this charge in an earlier search of many sites, shapes and spins, in r²SCAN and HSE06. Its relaxation is in the meta-GGA r²SCAN, as a closed shell. That state's bonds, charges and core levels are used to choose at most three atoms, within 5.5 Å of the defect. On that structure, r²SCAN, the screened hybrid HSE06 and the GGA PBEsol give each one's binding energy as the difference of two total energies (ΔSCF), without and with a whole core hole. Its electron leaves the cell, the valence electrons relax, and the atoms and the other core electrons are held. The hole has no spin, and there is no spin–orbit coupling. Such an energy holds a constant of the PAW file, so only its shift is given, from a reference in the same supercell. Our own code aligns each cell with the perfect one by its far atoms' core levels, and takes out the potential of a charged defect's images, as Kumagai and Oba's point charges (Phys. Rev. B 89, 195205) in the crystal's calculated static permittivity. Bader charges are from critic2, with the smooth valence density summed in the whole density's basins, so they can differ from all-electron ones. The warm-ups start from neutral atoms' density, which in a charged cell draws a harmless warning from VASP's mixer (BRMIX).", "definitions": "A positive shift is to a higher binding energy. It's that between two peaks of one sample, with one Fermi level, in the limit of few defects. A defect that moves the Fermi level also moves all the peaks together, which isn't counted. A charged defect's own potential is counted, with no screening by free carriers or by a nearby defect of the other sign. The initial-state part is from the Kohn–Sham core level in the ground state, and the screening part is the rest, which is negative where the electrons screen the hole better than at the reference. The final state is the one that an SCF with a closed shell reached, and there are no satellites, widths or intensities. Few atoms lie beside a dilute defect, so a shift doesn't show that its peak could be seen. A small v is a vacancy.", "lab_check": "This method missed its lab check, whose mark was a mean miss of 25%. On 36 shifts of a host's atom with one or two known bonds changed, r²SCAN's mean miss was 0.63 eV, or 56% of the measured shifts' mean size (59% in HSE06 and 52% in PBEsol). Of the 34 that were measured at 0.3 eV or more, it gave 33 the right sign and 1 almost no shift, but it gave the smaller shift of Si–H in silicon the wrong sign. All are lines of O, C, Si, Ge or As, so no metal's line was checked, and none was measured at a lone defect in a bulk crystal. They are of the same bond at a surface, at an interface or in a film, where its strain, screening and charge differ. Our shift was too large in 13 of the 14 where our defect was charged (mostly O–H), and too small in 15 of the 22 where it was neutral. On 6 shifts between two forms of a guest, mostly in heavily doped or implanted samples, r²SCAN's mean miss was 2.55 eV (89%), with every sign right. Most of that miss is from two shifts in SiO₂ between forms of opposite charge, which it made about 2.5 times too large.", "known_error": "In our tests in r²SCAN, a cell about twice as large moved 35 shifts at 16 charged defects by a mean 0.02 eV (1.5% of their mean size) and at most 0.08, and 12 shifts at 6 neutral ones by a mean 0.04 eV (6%) and at most 0.15, at a deep defect in silicon. A cutoff of 600 eV with harder PAW files for the light elements moved 20 shifts by a mean 0.01 eV (0.7%). Like atoms' core levels in the perfect cells differ by up to 0.04 eV, and mostly by under 0.01, so a shift of under 0.1 eV means little. Searching 61 defects again, with three times the random moves, found a lower state at 7 of their 183 stable charges (4%).", "notes": ["With one k-point, atoms that should be alike beside a deep defect in silicon can differ in their places and shifts, and the most shifted of them is the one given. This host's narrow gap probably gives it the same error.", "This PAW file for As freezes the shallow 3d shell that holds the hole, which can put its shifts off, above all beside O or F. "], "lines": [{"line": "Se 3d", "atom": "Se2", "which": "the defect's own Se", "neighbours_in_r²SCAN": "4 Ga at 2.51 to 2.65 Å", "Bader_charge_in_r²SCAN_e": -0.74, "against": "the line of Se_As(+1) in the same crystal", "shift_eV": {"r²SCAN": -0.57, "HSE06": -0.59, "PBEsol": -0.54}, "agreement_between_methods": "The three methods agree on the sign. They span 0.05 eV, or 9% of their mean size.", "parts_in_r²SCAN_eV": {"initial_state": -0.56, "screening": -0.01}, "alignment_and_images_included_in_r²SCAN_eV": -0.34, "reference_sites_in_r²SCAN": [{"neighbours": "4 Ga at 2.56 Å", "Bader_charge_e": -0.73}]}, {"line": "Ga 2p", "atom": "Ga1", "which": "part of the defect itself, on no site of Ga's own or sharing one", "neighbours_in_r²SCAN": "4 Ga at 2.35 to 2.37 Å", "Bader_charge_in_r²SCAN_e": -0.05, "against": "the line of Ga in the perfect crystal", "shift_eV": {"r²SCAN": -1.99, "HSE06": -2.04, "PBEsol": -1.73}, "agreement_between_methods": "The three methods agree on the sign. They span 0.31 eV, or 16% of their mean size.", "parts_in_r²SCAN_eV": {"initial_state": -1.6, "screening": -0.39}, "alignment_and_images_included_in_r²SCAN_eV": -0.17, "reference_sites_in_r²SCAN": [{"neighbours": "4 As at 2.45 Å", "Bader_charge_e": 0.67}]}, {"line": "As 3d", "atom": "As17", "which": "of the As at and around the defect, the one with the largest initial-state shift, which is on or near a site of its own, 4.0 Å from the nearest part of the defect", "neighbours_in_r²SCAN": "4 Ga at 2.43 to 2.48 Å", "Bader_charge_in_r²SCAN_e": -0.67, "against": "the line of As in the perfect crystal", "shift_eV": {"r²SCAN": -0.38, "HSE06": -0.39, "PBEsol": -0.35}, "agreement_between_methods": "The three methods agree on the sign. They span 0.04 eV, or 11% of their mean size.", "parts_in_r²SCAN_eV": {"initial_state": -0.37, "screening": -0.01}, "alignment_and_images_included_in_r²SCAN_eV": -0.15, "reference_sites_in_r²SCAN": [{"neighbours": "4 Ga at 2.45 Å", "Bader_charge_e": -0.67}]}], "structure_in_r²SCAN": {"shape": "One Ga lies on a 4-fold site of As, with 4 Ga at 2.35 to 2.37 Å. One Se lies on a 4-fold site of As, with 4 Ga at 2.51 to 2.65 Å. Those two atoms are 4.07 Å apart.", "largest_force_eV_per_Å": 0.03, "triplet_above_the_closed_shell_at_this_structure_and_k_point_eV": 1.28, "references": {"Se_As(+1)": "One Se lies on a 4-fold site of As, with 4 Ga at 2.56 Å."}, "primitive_cell_Å": ["2.8340 -2.8341 0.0000", "-2.8340 0.0000 -2.8340", "2.8340 2.8341 0.0000"], "supercell_matrix": [[3, 6, 3], [3, 0, 3], [3, 0, -3]], "nearest_image_Å": 17}, "run_times": ["r²SCAN relaxation in VASP, with core levels and a triplet's single point, 2 runs (216 atoms): 892 to 1,270 s each on 16 vCPUs (Intel Xeon).", "r²SCAN relaxation of the perfect cell in VASP, with core levels (216 atoms): 655 s on 16 vCPUs (AMD EPYC).", "r²SCAN single point in VASP, and its Bader charges in critic2, 3 runs (216 atoms): 850 to 1,037 s each on 16 vCPUs (AMD EPYC, Intel Xeon).", "r²SCAN single points without a core hole and with each, in VASP, from a semilocal warm-up, 5 runs (216 atoms): 730 to 1,648 s each on 16 vCPUs (AMD EPYC, Intel Xeon).", "HSE06 single point without a core hole, in VASP, from a semilocal warm-up, 5 runs (216 atoms): 1,531 to 2,547 s each on 16 vCPUs (AMD EPYC, Intel Xeon).", "HSE06 single point with a core hole, in VASP, from a semilocal warm-up, 6 runs (216 atoms): 1,613 to 2,665 s each on 16 vCPUs (AMD EPYC, Intel Xeon).", "PBEsol single points without a core hole and with each, in VASP, from a semilocal warm-up, 5 runs (216 atoms): 545 to 695 s each on 16 vCPUs (AMD EPYC, Intel Xeon).", "PBEsol single point without a core hole, in VASP, from a semilocal warm-up (216 atoms): 140 s on 16 vCPUs (Intel Xeon)."]}